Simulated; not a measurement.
{"formula": "KLaCdO3", "space_group": "P2_1/m", "property": "spin–orbit splittings at the band edges", "method": {"name": "r²SCAN with spin–orbit coupling", "program": "dft", "known_error": "In our tests on 11 semiconductors with no atom heavier than tellurium, r²SCAN's split-off energies were typically 5% under the measured ones (in Carrier and Wei, arXiv:cond-mat/0403409), while its gaps are usually too narrow, and its spin splittings have had only one test against measurement (Sakano et al., arXiv:1205.3005)."}, "notes": ["The bands, and so the gap, were made self-consistent with spin–orbit coupling, with no atom moved.", "The crystal has an inversion, which with time reversal keeps every level twofold, so no band's spins are split.", "Coordinates of k are in the reciprocal axes of the conventional cell.", "The remaining notes are on the crystal's structure and ground state.", "The gap in r²SCAN is typically 20 to 30% too narrow, by our tests."], "structure": {"cell": {"a": 6.272, "b": 3.611, "c": 8.519, "beta": 91.3}, "sites": [["K", "2e", 0.0782, 0.25, 0.1668], ["La", "2e", 0.4213, 0.25, 0.8125], ["Cd", "2e", 0.7684, 0.25, 0.5058], ["O", "2e", 0.1018, 0.25, 0.6418], ["O", "2e", 0.4261, 0.25, 0.3473], ["O", "2e", 0.6946, 0.25, 0.0228]], "relaxed_in": "r²SCAN", "starting_structure": "a calculated one from the Alexandria database"}, "values": {"r²SCAN_gap_without_the_coupling_eV": 2.83, "r²SCAN_gap_with_the_coupling_eV": 2.82, "valence_top_at": "zone-boundary point k = (0, 0, 0.5)", "conduction_bottom_at": "Γ", "valence_spin_splitting_meV": 0, "valence_spin_splitting_coefficient_α_eV_Å": 0, "conduction_spin_splitting_meV": 0, "conduction_spin_splitting_coefficient_α_eV_Å": 0}, "ground_state": {"method": "r²SCAN", "program": "dft", "energy_above_hull_meV_per_atom": 54, "magnetic_order": "none"}, "notes_on_the_results": {"notes": ["Without the coupling, neither edge is a threefold level that lies clear of the other bands, so no split-off energy is given."]}, "run_times": {"this_property": ["r²SCAN+SOC single point with band energies (12 atoms, 48 k-points, with a search for the band edges over many further k-points): 20 s on 16 vCPUs (Intel Xeon)."]}}